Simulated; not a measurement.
{"formula": "RbGdCl4", "space_group": "P2/c", "property": "Mössbauer parameters", "of": {"nucleus": "155Gd"}, "method": {"name": "r²SCAN+rVV10", "program": "dft", "known_error": "In our tests its isomer shifts missed 17 measured ones by 0.02 mm/s on average, of a range of 0.7."}, "notes": ["The parameters are for atoms at rest. Velocities are for the γ ray of 86.5 keV. The coupling is eQVzz, for the ground level's tabulated quadrupole moment Q of +1270 mb (Stone, IAEA, INDC(NDS)-0833, 2021).", "The isomer shift is against a source in SmPd₃, from the density at the nucleus by a straight line that is fitted to the measured shifts of 17 sites. Thirteen of those sites are in closely related silicides, and none is in an oxide. In our tests on three metals, Vzz was 0.4 to 1.6 times the measured one.", "Spin–orbit coupling is left out, which can move the gradients at and beside Gd. In our tests it moved some heavy elements' by next to nothing, and Bi's in Bi₂Se₃ by over half.", "The gradients are those of the magnetic state, whose order, uneven filling of the orbitals or slight distortion can give a site a gradient or an asymmetry that the structure's symmetry forbids.", "Where the asymmetry is near 1, the signs and Vzz's axis say little.", "The remaining notes are on the crystal's structure and ground state.", "The gap of a halide in r²SCAN+rVV10 is typically 25 to 35% too narrow, by our tests.", "r²SCAN+rVV10 can choose the wrong magnetic order, or give one to a crystal that really has none."], "caution": "The crystal's structure or ground state is in some doubt; see the notes after the results.", "structure": {"cell": {"a": 7.359, "b": 7.266, "c": 7.193, "beta": 99.08}, "sites": [["Rb", "2e", 0, 0.2315, 0.25], ["Gd", "2f", 0.5, 0.6746, 0.25], ["Cl", "4g", 0.2689, 0.0797, 0.6094], ["Cl", "4g", 0.282, 0.4331, 0.0022]], "relaxed_in": "r²SCAN+rVV10", "starting_structure": "a calculated one, made by putting other elements into a structure from the Materials Project or the Crystallography Open Database and relaxing it with the learned potential PET-OMat"}, "values": {"sites": {"Gd": {"isomer_shift_mm_per_s": 0.53, "quadrupole_coupling_mm_per_s": 4.06, "Vzz_1e21_V_per_m2": 9.23, "asymmetry": 0.87, "Vzz_axis": "at 82° to its shortest bond (to Cl)"}}}, "ground_state": {"method": "r²SCAN+rVV10", "program": "dft", "energy_above_hull_meV_per_atom": 63, "magnetic_order": "antiferromagnetic", "kind_of_order_is_decided_in_this_method": false}, "notes_on_the_results": {"notes": ["No hyperfine field is given, since in our tests at Eu and Gd its contact part was 3 to 8 times the whole measured field.", "The remaining notes are on the crystal's structure and ground state.", "The crystal's relaxation moved far from the starting structure.", "Another structure of this formula, one built by analogy with a form of NaGdCl₄, in space group P-1, lies 46 meV per atom below the crystal.", "The magnetic order is undecided, since the lowest states are too close to rank with confidence."]}, "run_times": {"this_property": ["r²SCAN+rVV10 single point with electric field gradients (12 atoms, 96 k-points, spin-polarised): 52 s on 16 vCPUs (Intel Xeon)."]}}